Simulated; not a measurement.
{"formula": "SrV10O15", "space_group": "Cmce", "property": "effective masses", "method": {"name": "r²SCAN+U without spin–orbit coupling or phonons, as the bare bands' conductivity masses, averaged over each edge's carriers at 300 K", "program": "The DFT code and BoltzTraP2 26.3.1"}, "notes": ["A carrier's mass is the harmonic mean over directions.", "The distance to the next band is the least at one k-point, among the states within 0.1 eV of the edge.", "The masses are averaged over magnetic domains.", "The moments are held in their order, which a real crystal may have lost at 300 K. Another order, even of nearly the same energy, can halve or double a heavy mass.", "Values are capped at 50 mₑ. A heavier mass is only rough, and the interpolation's noise can make it far too light.", "These masses can depend strongly on the U, and with the same U two codes differed by a quarter in one of our tests. Real carriers in such a crystal may hop as small polarons, which are left out.", "Coordinates of k are in the reciprocal axes of the conventional cell.", "The remaining notes are on the crystal's structure and ground state.", "In our tests on oxides, the gap in r²SCAN with a U missed measured ones by 0.5 eV on average, and was about as often too wide as too narrow.", "r²SCAN+U can choose the wrong magnetic order, or give one to a crystal that really has none."], "caution": "Some of these results are doubtful; see the notes after them.", "values": {"electron_mass_mₑ": 11, "electron_masses_by_direction_mₑ": {"along c": 6.2, "along a": 16, "along b": 20}, "electron_density_of_states_mass_mₑ": 6.9, "effective_density_of_conduction_states_at_300_K_per_cm3": 4.5e+20, "conduction_bottom_at": "Γ", "distance_to_the_next_conduction_band_of_its_spin_eV": 0.0, "hole_mass_mₑ": "over 50", "hole_masses_by_direction_mₑ": {"along c": 21, "along b": "over 50", "along a": "over 50"}, "hole_density_of_states_mass_mₑ": 25, "effective_density_of_valence_states_at_300_K_per_cm3": 3.1e+21, "valence_top_at": "zone-boundary point k = (1, 0, 0)", "distance_to_the_next_valence_band_of_its_spin_eV": 0.0}, "structure": {"cell": {"a": 11.558, "b": 10.16, "c": 9.466}, "sites": [["Sr", "4a", 0, 0, 0], ["V", "8f", 0, 0.1785, 0.3692], ["V", "16g", 0.1246, 0.0853, 0.6431], ["V", "16g", 0.2444, 0.1661, 0.118], ["O", "4b", 0.5, 0, 0], ["O", "8d", 0.2587, 0, 0], ["O", "8e", 0.25, 0.3226, 0.25], ["O", "8f", 0, 0.1523, 0.7608], ["O", "16g", 0.122, 0.2612, 0.0047], ["O", "16g", 0.1252, 0.0875, 0.2561]], "relaxed_in": "r²SCAN+U (U = 1 eV on V)", "starting_structure": "a measured one from the Crystallography Open Database"}, "ground_state": {"method": "r²SCAN+U", "program": "dft", "energy_above_hull_meV_per_atom": 0, "magnetic_order": "antiferromagnetic", "kind_of_order_is_decided_in_this_method": false}, "notes_on_the_results": {"notes": ["Holes, whose edge lies at the zone-boundary point k = (1, 0, 0): 20.6 mₑ along c, 140 along b and 390 along a, with a harmonic mean of 52. Their density-of-states mass, with all bands and valleys, is 24.9 mₑ. At the edge's own wavevector, the next band of its spin lies 0.08 eV lower. Among the states within 0.1 eV of the edge, that vertical distance falls to zero.", "HSE06 puts the valence top at zone-boundary point k = (0.5, 0.5, 0), so the holes' masses may differ from these.", "The gap of these bands, 0.84 eV, is well under HSE06's, 1.81, but HSE06 can overstate the gaps of such compounds, so either may be the nearer.", "The remaining notes are on the crystal's structure and ground state.", "The magnetic order is undecided, since the lowest states are too close to rank with confidence.", "In its magnetic order, a distortion strains the crystal by up to 0.3% and shifts atoms by up to 0.01 Å, which is averaged out in the structure that is given."], "on_the_method": {"known_error": "We have no test on magnets or on bands as narrow as its electrons' and holes', whose masses depend strongly on the functional and the U, and whose real carriers often hop as small polarons."}}, "run_times": {"this_property": ["r²SCAN+U single point with band energies, 6 runs (52 atoms, 72 k-points, spin-polarised): from 4.4 min (bands at 1 k-point) to 24 min (bands at 320 k-points) on 16 vCPUs (AMD EPYC), summing to 84 min.", "BoltzTraP2, band interpolation and Boltzmann transport (52 atoms, 34 bands, 181 irreducible k-points): 9 s on 4 vCPUs (AMD EPYC).", "Together these used 22 vCPU-hours."]}}